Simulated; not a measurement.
{"formula": "Ni5Pt4Cu4", "space_group": "I4/m", "property": "Bader charges", "method": {"name": "r²SCAN, with Bader's analysis of the density", "program": "our DFT code", "known_error": "In our tests on over 100 crystals, our DFT code's and VASP's mean charges of an element differed by 0.01 e in the median, and by about 0.3 e at most, in perchlorates, where our DFT code's match a calculation with all the electrons."}, "notes": ["A Bader charge is not an oxidation state: in a salt it's usually smaller, and in an alloy it also counts how the atoms share the space.", "Our own script averages the atoms' charges, and gives any maximum of the density on a bond between two like atoms of a non-metal or metalloid to those atoms.", "Electrons between the atoms, as in an electride, count as an atom's unless the density has a maximum there.", "The values leave out spin–orbit coupling.", "The remaining notes are on the crystal's structure and ground state.", "r²SCAN can give a metal moments that are too large, or that the real one lacks, and can choose the wrong order."], "caution": "The crystal's structure or ground state is in some doubt; see the notes after the results.", "values": {"mean_charges_e": {"Ni": 0.27, "Pt": -0.57, "Cu": 0.22}, "mean_basin_volumes_Å3": {"Ni": 10.3, "Pt": 16.8, "Cu": 10.7}}, "structure": {"cell": {"a": 9.322, "c": 3.72}, "sites": [["Ni", "2a", 0, 0, 0], ["Ni", "8h", 0.3145, 0.4591, 0], ["Pt", "8h", 0.146, 0.2292, 0], ["Cu", "8h", 0.0778, 0.6097, 0]], "relaxed_in": "r²SCAN", "starting_structure": "a calculated one from the Alexandria database"}, "ground_state": {"method": "r²SCAN", "program": "our DFT code", "energy_above_hull_meV_per_atom": 35, "magnetic_order": "ferromagnetic", "kind_of_order_is_decided_in_this_method": false}, "notes_on_the_results": {"notes": ["The remaining notes are on the crystal's structure and ground state.", "The magnetic order is undecided, since the lowest states are too close to rank with confidence."]}, "run_times": {"this_property": ["Our DFT code, r²SCAN single point with Bader charges (13 atoms, 648 k-points, spin-polarised): 65 s on 16 vCPUs (AMD EPYC)."]}}